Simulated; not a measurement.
{"formula": "Cs2HfW3O12", "space_group": "C2", "property": "orbital make-up of the electronic states", "method": {"name": "r²SCAN, with Löwdin's projections of the states", "program": "our DFT code", "known_error": "In our tests on 61 crystals, our DFT code and VASP agreed within 0.05 eV on a centre and 1 point on a share nine times in ten, but another choice of orbitals often changes a share by 10 to 60% of itself, and typically moves a centre by 0.1 eV, or by 0.3 for an early metal's d and 0.7 for a metal's p."}, "notes": ["Our DFT code projects the states on free atoms' orbitals, made orthogonal by Löwdin's method, and our own script averages over energy, so counts and shares are approximate.", "A shell's centre is the mean energy of the middle 80% of its filled states, over all its element's atoms, and its marks are the means around their 10% and 90% points. Its count includes its share of the bonds, so a formally empty shell has one too.", "What a shell has below the lowest energy that is counted, as in the 2s bands of N, O and F, is left out, so its count can be short.", "Energies are from the valence-band top, and states are counted down to −12 eV, or −17 for Cs 5p. A shell may have gaps between its marks, so its centre is a mean and needn't be a level. Weight in a distant band can pull a mark far out, and the centre too.", "The shares of the highest filled and the lowest empty state are means over any states that are degenerate with them. Those within 0.3 eV can differ, since a flatter band nearby can outweigh that state.", "The rest of the states lies in shells that aren't named, such as most elements' outer s, or in no orbital, as between the atoms. Most metals' empty p shells aren't projected on, so their neighbours' counts and shares take in part of that weight.", "The empty d shell of Cs isn't projected on, so the other atoms' shares take in part of that weight.", "These states are calculated without spin–orbit coupling, which would split Cs 5p, Hf 5d and W 5d.", "The remaining notes are on the crystal's structure and ground state.", "In a wide-gap oxide of Ti, V, Nb, Ta, Mo or W, the gap in r²SCAN is typically 0 to 15% below the measured edge of absorption, by our tests."], "caution": "The crystal's structure or ground state is in some doubt; see the notes after the results.", "structure": {"cell": {"a": 12.866, "b": 7.459, "c": 7.364, "beta": 125.65}, "sites": [["Cs", "4c", 0.1289, 0, 0.8803], ["Hf", "2a", 0, 0.4689, 0], ["W", "2b", 0, 0.5156, 0.5], ["W", "4c", 0.2471, 0.2598, 0.5148], ["O", "4c", 0.0623, 0.4699, 0.7969], ["O", "4c", 0.1277, 0.3028, 0.5644], ["O", "4c", 0.122, 0.6722, 0.5553], ["O", "4c", 0.1344, 0.277, 0.2031], ["O", "4c", 0.1311, 0.6656, 0.203], ["O", "4c", 0.1893, 0.9826, 0.4387]], "relaxed_in": "r²SCAN", "starting_structure": "a calculated one from the Materials Project"}, "values": {"filled_shells": {"Cs 5p": {"electrons_per_atom": 6.0, "centre_eV": -6.19, "lower_mark_eV": -6.4, "upper_mark_eV": -5.5}, "Hf 5d": {"electrons_per_atom": 1.7, "centre_eV": -2.76, "lower_mark_eV": -4.9, "upper_mark_eV": -1.0}, "W 5d": {"electrons_per_atom": 3.1, "centre_eV": -4.01, "lower_mark_eV": -5.7, "upper_mark_eV": -2.1}, "O 2p": {"electrons_per_atom": 4.9, "centre_eV": -2.17, "lower_mark_eV": -4.9, "upper_mark_eV": -0.4}}, "shares_within_0.3_eV_of_the_valence_band_top_percent": {"O 2p": 97, "W 5d": 1, "the rest": 2}, "shares_within_0.3_eV_of_the_conduction_band_bottom_percent": {"W 5d": 69, "O 2p": 26, "Hf 5d": 1, "the rest": 5}, "shares_of_the_highest_filled_state_percent": {"O 2p": 99, "the rest": 1}, "shares_of_the_lowest_empty_state_percent": {"W 5d": 70, "O 2p": 25, "Hf 5d": 1, "the rest": 5}}, "ground_state": {"method": "r²SCAN", "program": "our DFT code", "energy_above_hull_meV_per_atom": 0, "magnetic_order": "none"}, "notes_on_the_results": {"notes": ["The highest energy at which Cs 5p holds most of the states is −6.02 eV, with no empty range between that and the next filled states.", "The remaining notes are on the crystal's structure and ground state.", "Learned potentials relaxed some other structures of this formula and put them higher, and DFT didn't calculate them, so one may still be lower."]}, "run_times": {"this_property": ["Our DFT code, r²SCAN single point with density of states (18 atoms, 4×4×4 k-mesh, 9×9×9 k-mesh for the density of states): 2.0 min on 16 vCPUs (Intel Xeon)."]}}